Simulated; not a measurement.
{"formula": "U3Au3Sn4", "space_group": "I-43d", "property": "a calculation that gave no result", "of": {"calculation": "a Mössbauer calculation", "settings": {"element": "Au"}}, "method": {"name": "a Mössbauer calculation, for the crystal as relaxed in r²SCAN", "program": "dft"}, "notes": ["The remaining notes are on the crystal's structure and ground state.", "A partly filled 5f shell has several states in r²SCAN, and a calculation can end in one that is up to 0.1 eV per atom above the lowest, with another gap and another ranking of the magnetic orders. In our tests, r²SCAN's volumes for metals with moments on uranium ran from 4% too small to 7% too large.", "DFT can miss strong correlation in the 5f bands of uranium, so the real states at the Fermi level may be quite different.", "r²SCAN can give a metal moments that are too large, or that the real one lacks, and can choose the wrong order."], "caution": "The crystal's structure or ground state is in some doubt; see the notes after the results.", "structure": {"cell": {"a": 9.988}, "sites": [["U", "12a", 0.375, 0, 0.25], ["Au", "12b", 0.875, 0, 0.25], ["Sn", "16c", 0.0879, 0.0879, 0.0879]], "relaxed_in": "r²SCAN", "starting_structure": "a calculated one from the Materials Project"}, "ground_state": {"method": "r²SCAN", "program": "dft", "energy_above_hull_meV_per_atom": 0, "magnetic_order": "antiferromagnetic"}, "notes_on_the_results": {"notes": ["It was stopped before it finished.", "The remaining notes are on the crystal's structure and ground state.", "The ground state's moments on uranium are the spins alone, without the orbital moments that spin–orbit coupling brings. The real moments on uranium, and their order, may be quite different, and in many such metals they vanish.", "A distortion to a lower symmetry strains the crystal by up to 0.7% and shifts atoms by up to 0.02 Å, which is averaged out in the structure that is given."]}, "run_times": {"this_calculation": ["r²SCAN single point with electric field gradients, with its SCF unconverged, 2 runs (20 atoms, spin-polarised, 800 eV cutoff): 69 min (192 k-points) and 3.2 h (490 k-points) on 32 vCPUs.", "r²SCAN single point with electric field gradients (20 atoms, 192 k-points, spin-polarised, 800 eV cutoff): 2.5 h on 32 vCPUs (AMD EPYC).", "r²SCAN single point with electric field gradients, out of memory (20 atoms, 490 k-points, spin-polarised, 800 eV cutoff): 10 s on 16 vCPUs (AMD EPYC).", "r²SCAN single point with electric field gradients, out of memory (20 atoms, 490 k-points, spin-polarised, 800 eV cutoff): 7 s on 32 vCPUs (AMD EPYC).", "Together these used 220 vCPU-hours."]}}